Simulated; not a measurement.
{"formula": "Hf2PdPtSn2", "space_group": "Pm", "property": "effective masses", "method": {"name": "r²SCAN without spin–orbit coupling or phonons, as the bare bands' conductivity masses, averaged over each edge's carriers at 300 K", "program": "The DFT code and BoltzTraP2 26.3.1", "known_error": "In our tests against HSE06 with spin–orbit coupling, r²SCAN's mean masses were 8% off for the electrons of 12 semiconductors and 13% off for the holes of nine, which were mostly too light."}, "notes": ["A carrier's mass is the harmonic mean over directions.", "The distance to the next band is the least at one k-point, among the states within 0.1 eV of the edge.", "Spin–orbit coupling on its heavy atoms can change the masses markedly.", "Spin–orbit coupling splits a degenerate valence top, and can make the holes' density-of-states mass lighter.", "Coordinates of k are in the reciprocal axes of the conventional cell.", "The remaining notes are on the crystal's structure and ground state.", "In an intermetallic compound, boride, carbide or silicide of a transition metal, the gap in r²SCAN can be too wide as well as too narrow."], "caution": "Some of these results are doubtful; see the notes after them.", "structure": {"cell": {"a": 7.759, "b": 4.479, "c": 14.855, "beta": 100.01}, "sites": [["Hf", "1a", 0, 0, 0], ["Hf", "1a", 0.2494, 0, 0.7495], ["Hf", "1a", 0.4985, 0, 0.4989], ["Hf", "1a", 0.7491, 0, 0.2496], ["Hf", "1b", 0.2476, 0.5, 0.2489], ["Hf", "1b", 0.4968, 0.5, 0.9987], ["Hf", "1b", 0.7471, 0.5, 0.7489], ["Hf", "1b", 0.9978, 0.5, 0.4989], ["Pd", "1a", 0.4358, 0, 0.3113], ["Pd", "1a", 0.6857, 0, 0.0618], ["Pd", "1a", 0.9357, 0, 0.8118], ["Pd", "1b", 0.9357, 0.5, 0.3115], ["Pt", "1a", 0.186, 0, 0.5619], ["Pt", "1b", 0.1862, 0.5, 0.062], ["Pt", "1b", 0.4358, 0.5, 0.8115], ["Pt", "1b", 0.6855, 0.5, 0.5617], ["Sn", "1a", 0.123, 0, 0.3729], ["Sn", "1a", 0.3764, 0, 0.1252], ["Sn", "1a", 0.6264, 0, 0.8754], ["Sn", "1a", 0.8739, 0, 0.6254], ["Sn", "1b", 0.1203, 0.5, 0.8734], ["Sn", "1b", 0.3728, 0.5, 0.6239], ["Sn", "1b", 0.6226, 0.5, 0.3727], ["Sn", "1b", 0.8708, 0.5, 0.1245]], "relaxed_in": "r²SCAN", "starting_structure": "a calculated one from the Open Quantum Materials Database"}, "values": {"electron_mass_mₑ": 0.69, "electron_masses_by_direction_mₑ": {"at 19° from the normal to the bc plane": 0.51, "along b": 0.82, "at 19° from c": 0.85}, "electron_density_of_states_mass_mₑ": 0.7, "effective_density_of_conduction_states_at_300_K_per_cm3": 1.5e+19, "conduction_bottom_at": "zone-boundary point k = (0.5, 0.5, −0.5)", "distance_to_the_next_conduction_band_eV": 0.16, "hole_mass_mₑ": 0.67, "hole_masses_by_direction_mₑ": {"at 4° from the normal to the ab plane": 0.69, "across that direction": 0.65}, "hole_density_of_states_mass_mₑ": 2.3, "effective_density_of_valence_states_at_300_K_per_cm3": 9e+19, "valence_top_at": "Γ", "distance_to_the_next_valence_band_eV": 0.0}, "ground_state": {"method": "r²SCAN", "program": "dft", "energy_above_hull_meV_per_atom": 1, "magnetic_order": "none"}, "notes_on_the_results": {"notes": ["Three bands meet at the valence top, to within 5 meV.", "With spin–orbit coupling the valence top is at a point near k = (0, 0, 0.17), so the holes' masses may differ from these."]}, "run_times": {"this_property": ["r²SCAN single point with band energies, 6 runs (24 atoms, 60 k-points): from 1.7 min (bands at 39 k-points) to 7.2 min (bands at 320 k-points) on 16 vCPUs, summing to 29 min.", "BoltzTraP2, band interpolation and Boltzmann transport (24 atoms, 10 bands, 788 irreducible k-points): 24 s on 4 vCPUs (AMD EPYC).", "Together these used 7.8 vCPU-hours."]}}